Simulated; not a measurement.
{"formula": "NiReF6", "space_group": "R-3", "property": "relaxed structure and formation energy", "method": {"name": "r²SCAN+U (U = 2.4 eV on Ni)", "program": "dft", "known_error": "On oxides and halides with a U in our tests, it missed measured formation enthalpies by 0.03 eV per atom and volumes by 1% on average. Its competing phases and elements may have used any of our builds. Put on one zero, their energies agreed within 0.13 meV per atom in nine of ten, but about one magnetic run in fifty ended in another state."}, "notes": ["A learned potential took the relaxation's first steps, and DFT finished it. No distortion of lower symmetry was looked for, except any that an order of spins or orbitals brings, so the crystal may be unstable against one.", "The values with spin–orbit coupling rest on a further run, with no atom moved and the spins started along c. All the others leave it out.", "The hull is built from a list of measured and predicted phases of these elements, in the same method. Most of those were relaxed by a learned potential and then loosely by DFT, which in a few left the potential's cell as it was.", "The energies of the metals with a U, and of O₂, F₂ and Cl₂, each have a shift that is fitted to measured formation enthalpies.", "In our tests on fluorides of Cr and Co, the method favoured the metal's higher valence by about 0.2 eV per metal atom, which bears on the energy above the hull.", "The formation energy is relative to Ni's fitted energy, hcp Re and F₂'s fitted energy.", "Our list of phases has no other structure of this formula, so none was compared.", "With spin–orbit coupling a gap in r²SCAN+U is usually too narrow, so it needn't be nearer the real one than the gap without.", "The magnetic orders were compared without spin–orbit coupling, which is strong on Re, and can change which is lowest.", "r²SCAN+U can choose the wrong magnetic order, or give one to a crystal that really has none."], "caution": "Some of these results are doubtful; see the notes after them.", "structure": {"cell": {"a": 5.013, "c": 13.819}, "sites": [["Ni", "3a", 0, 0, 0], ["Re", "3b", 0, 0, 0.5], ["F", "18f", 0.0044, 0.3611, 0.2491]], "relaxed_in": "r²SCAN+U (U = 2.4 eV on Ni)", "before_relaxation": {"source": "a calculated one, made by putting other elements into a structure from the Materials Project or the Crystallography Open Database and relaxing it with the learned potential PET-OMat", "space_group": "R-3", "cell": {"a": 5.14, "c": 14.104}, "sites": [["Ni", "3a", 0, 0, 0], ["Re", "3b", 0, 0, 0.5], ["F", "18f", 0.0041, 0.3737, 0.2491]]}}, "values": {"formation_energy_eV_per_atom": -2.331, "energy_above_hull_meV_per_atom": 0, "band_gap_eV": 2.51, "gap_is_direct": false, "least_direct_gap_eV": 2.87, "density_g_per_cm3": 5.94, "volume_Å3_per_atom": 12.53, "magnetic_order": "ferrimagnetic", "kind_of_order_is_decided_in_this_method": true, "net_moment_μB_per_formula_unit": 1.0, "formation_energy_with_spin_orbit_eV_per_atom": -2.323, "band_gap_with_spin_orbit_eV": 2.19, "dimensions_of_bonding": 3, "is_polar": false, "nearest_neighbours_Å": {"Re–F": 1.96, "Ni–F": 2.0}, "neighbours": {"Ni": "6 F at 2.00 Å [NiF₆ octahedron]", "Re": "6 F at 1.96 Å [ReF₆ octahedron]", "F": "1 Re at 1.96 Å and 1 Ni at 2.00 Å (Re–F–Ni 138°)"}, "shortest_distances_of_other_pairs_Å": {"Ni–Re": 3.7}, "lowest_mixture_of_other_formulas": [{"formula": "ReF4", "space_group": "P-1", "share_of_atoms": 0.625, "formation_energy_eV_per_atom": -2.295, "structure_is_from": "our own calculations"}, {"formula": "NiF2", "space_group": "P4_2/mnm", "share_of_atoms": 0.375, "formation_energy_eV_per_atom": -2.309, "structure_is_from": "the Materials Project"}], "energy_above_that_mixture_meV_per_atom": -31}, "notes_on_the_results": {"notes": ["Through its 6 F, Ni shares corners with 6 Re. Through its 6 F, Re shares corners with 6 Ni.", "The relaxed crystal is itself among the listed phases, one built by analogy with a form of NiTcF₆.", "Occupations of the d shells' natural orbitals, out of 1 for each spin, with U = 2.4 eV on Ni: Ni, majority 1.00 × 3, 0.99 × 2 and minority 1.00 × 3, 0.10 × 2.", "The band gap runs from the top of the valence bands at the zone-boundary point k = (0, 0.5, 1) in the majority spin to the bottom of the conduction bands at the zone-boundary point k = (0, 0.5, 1) in the other. The least direct gap within one spin lies at the zone-boundary point k = (0, 0.5, 1). Here k is in the reciprocal axes of the conventional cell.", "The crystal has moments on Re, which has no U, and in our tests on such compounds the gap in r²SCAN+U was typically a third of HSE06's."]}, "run_times": {"relaxation_and_ground_state": ["r²SCAN+U single point, 10 runs: from 5 s (8 atoms, 4×4×4 k-mesh, light settings) to 31 s (8 atoms, 432 k-points, spin-polarised) on 4 vCPUs (Intel Xeon), summing to 2.5 min.", "r²SCAN+U single point, 2 runs (32 atoms, 16 k-points, spin-polarised, light settings): 8 to 9 s each on 16 vCPUs.", "r²SCAN+U relaxation, 2 runs (8 atoms, 98 k-points, spin-polarised, 7 steps): 21 to 28 s each on 4 vCPUs (Intel Xeon).", "r²SCAN+U single point with band energies (8 atoms, 432 k-points, bands at 91 k-points, spin-polarised): 8 s on 16 vCPUs (AMD EPYC).", "r²SCAN+U single point with band energies, 2 runs (8 atoms, spin-polarised): 20 s (4×4×4 k-mesh, bands at 13 k-points) and 29 s (432 k-points, bands at 7 k-points) on 4 vCPUs (Intel Xeon).", "r²SCAN+U+SOC single point with band energies (8 atoms, 4×4×4 k-mesh, bands at 13 k-points): 41 s on 4 vCPUs (Intel Xeon).", "r²SCAN+U+SOC single point with band energies (8 atoms, 4×4×4 k-mesh, with a search for the band edges over many further k-points): 7 s on 16 vCPUs (Intel Xeon).", "Together these used 28 vCPU-minutes."]}}